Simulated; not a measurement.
{"formula": "FeAl2O4", "space_group": "Fd-3m", "property": "relaxed structure and ground state", "method": {"name": "AM05", "program": "VASP 6.6.1", "in_general": "The crystal is relaxed with density functional theory in VASP, a plane-wave PAW code, using AM05, a GGA functional, with spin. DFT starts from a learned potential's guess (PET-MAD or PET-OMat) where that lies near the starting structure, and from the starting structure too where the guess goes far. A few collinear magnetic orders are tried wherever a moment survives, and the relaxation keeps the starting symmetry unless such an order lowers it. All this is at 0 K, for perfectly ordered crystals, without zero-point energy, spin–orbit coupling, a Hubbard U or long-range dispersion forces. VASP gives the energies, forces and stresses, and our own optimiser moves the atoms and the cell, with the stress corrected for the finite cutoff.", "caveats": ["The ground state's runs didn't search the filling of the open d or f shell, so a state of lower energy, perhaps with a gap, may have been missed."]}, "values": {"volume_Å3_per_atom": 9.62, "density_g_per_cm3": 4.29, "band_gap_eV": 0.0, "magnetic_order": "antiferromagnetic", "net_spin_moment_μB_per_formula_unit": 0.0, "largest_atomic_spin_moment_μB": 3.12}, "structure": {"origin_choice": 2, "cell": {"a": 8.136}, "sites": [["Fe", "8a", 0.125, 0.125, 0.125], ["Al", "16d", 0.5, 0.5, 0.5], ["O", "32e", 0.2646, 0.2646, 0.2646]], "relaxed_in": "AM05", "starting_structure": "a calculated one from the Materials Project", "before_relaxation": {"space_group": "Fd-3m", "origin_choice": 2, "cell": {"a": 8.127}, "sites": [["Fe", "8a", 0.125, 0.125, 0.125], ["Al", "16d", 0.5, 0.5, 0.5], ["O", "32e", 0.2652, 0.2652, 0.2652]]}}, "notes_on_the_results": {"notes": ["Relaxed FeAl₂O₄: space group Fd-3m, 14 atoms in the primitive cell, 9.62 Å³ per atom, 4.29 g/cm³", "Neighbours: Fe has 4 O at 1.97 Å [FeO₄ tetrahedron]. Al has 6 O at 1.92 Å [AlO₆ octahedron, angles 83 to 97°]. O has 3 Al at 1.92 Å and 1 Fe at 1.97 Å. The shortest Al–Al distance is 2.88 Å, Fe–Al 3.37 Å and Fe–Fe 3.52 Å.", "Elemental O couldn't be calculated in AM05, so there is no formation energy.", "Magnetism: antiferromagnetic, with no net moment. Spins are opposed in all of the Fe–Fe pairs at 3.52 Å. The spins form alternating (100) layers, 2.0 Å apart. The moments within atomic spheres, whose radii are about 0.4 of each atom's shortest bond and so grow with it, are Fe ±3.12, O ±0.07 μB.", "This is the lowest state found from 14 collinear starts. On the structure relaxed from parallel spins, rougher runs with fewer k-points give the states these energies in meV per Fe, by the share of Fe–Fe pairs that are opposed: this order (all at 3.52 Å), −33; 3/4 at 3.52 Å, −17.0; parallel, 0; half at 3.52 Å, +1.6. With the full k-points, and relaxed only where that promised a gain, this state lies 33 meV per Fe below parallel spins. Relaxing this order promised next to no gain, so its structure is the one to which the parallel start relaxed. The list leaves out further states, from +1.8 up.", "The Fe ions lie on a symmetry axis with their d level partly filled. Uniform strains that split it led to no clearly lower state, but no run started from a Jahn–Teller distortion that alternates from ion to ion. So AM05 could have missed a gap that needs such a distortion, or an order of the orbitals or charges.", "Band gap (AM05): none, so it is a metal. The density of states at the Fermi level, averaged over about 0.1 eV, is 1.13 per eV per atom."]}, "run_times": {"this_calculation": ["VASP, AM05 single point, 21 runs (14 atoms): from 23 s (5×5×5 k-mesh, light settings) to 87 s (7×7×7 k-mesh, spin-polarised) on 16 vCPUs, summing to 16 min.", "VASP, AM05 single point, 3 runs (28 atoms, 64 k-points, spin-polarised, light settings): 56 s to 2.2 min each on 32 vCPUs, summing to 4.6 min.", "The learned potential PET-OMat, finite-difference Hessian to precondition DFT's relaxation (14 atoms): 11 s on 4 vCPUs (Intel Xeon).", "VASP, AM05 relaxation (14 atoms, 5×5×5 k-mesh, spin-polarised, 4 steps): 2.3 min on 16 vCPUs (AMD EPYC).", "VASP, AM05 single point with band energies (14 atoms, 7×7×7 k-mesh, bands at 47 k-points, spin-polarised): 2.0 min on 16 vCPUs (Intel Xeon).", "Together these used 7.8 vCPU-hours."]}}